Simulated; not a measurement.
{"formula": "Ba2CaSnS4", "space_group": "P2/m", "property": "spin–orbit splittings at the band edges", "method": {"name": "r²SCAN with spin–orbit coupling", "program": "dft", "known_error": "In our tests on 11 semiconductors with no atom heavier than tellurium, r²SCAN's split-off energies were typically 5% under the measured ones (in Carrier and Wei, arXiv:cond-mat/0403409), while its gaps are usually too narrow, and its spin splittings have had only one test against measurement (Sakano et al., arXiv:1205.3005)."}, "notes": ["The bands, and so the gap, were made self-consistent with spin–orbit coupling, with no atom moved.", "The crystal has an inversion, which with time reversal keeps every level twofold, so no band's spins are split.", "Coordinates of k are in the reciprocal axes of the conventional cell.", "The remaining notes are on the crystal's structure and ground state.", "The gap in r²SCAN+rVV10 is typically 20 to 30% too narrow, by our tests."], "values": {"r²SCAN_gap_without_the_coupling_eV": 1.67, "r²SCAN_gap_with_the_coupling_eV": 1.66, "valence_top_at": "zone-boundary point k = (0.5, 0.5, 0)", "conduction_bottom_at": "Γ", "valence_spin_splitting_meV": 0, "valence_spin_splitting_coefficient_α_eV_Å": 0, "conduction_spin_splitting_meV": 0, "conduction_spin_splitting_coefficient_α_eV_Å": 0}, "structure": {"cell": {"a": 7.408, "b": 4.292, "c": 7.477, "beta": 109.38}, "sites": [["Ba", "1a", 0, 0, 0], ["Ba", "1f", 0, 0.5, 0.5], ["Ca", "1e", 0.5, 0.5, 0], ["Sn", "1g", 0.5, 0, 0.5], ["S", "2m", 0.2748, 0, 0.7629], ["S", "2n", 0.2722, 0.5, 0.2517]], "relaxed_in": "r²SCAN+rVV10", "starting_structure": "a calculated one from the Alexandria database"}, "ground_state": {"method": "r²SCAN+rVV10", "program": "dft", "energy_above_hull_meV_per_atom": 99, "magnetic_order": "none"}, "notes_on_the_results": {"notes": ["Without the coupling, neither edge is a threefold level that lies clear of the other bands, so no split-off energy is given."]}, "run_times": {"this_property": ["r²SCAN single point, 2 runs (8 atoms): 7 s (48 k-points) and 11 s (168 k-points) on 4 vCPUs (AMD EPYC).", "r²SCAN single point with band energies, 3 runs (8 atoms, 48 k-points): from 6 s (bands at 10 k-points) to 12 s (bands at 109 k-points) on 4 vCPUs (AMD EPYC), summing to 29 s.", "r²SCAN+SOC single point with band energies (8 atoms, 48 k-points, with a search for the band edges over many further k-points): 13 s on 16 vCPUs (AMD EPYC).", "Together these used 6.6 vCPU-minutes."]}}